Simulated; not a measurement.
{"material": "amorphous Ge₂₅Sb₁₇As₁₄Se₄₄", "nominal_atomic_percent": {"As": 14.0, "Ge": 25.0, "Sb": 17.0, "Se": 44.0}, "how_its_cells_were_made": "A learned potential (a NEP) cooled 6 melts of about 100 atoms (starting temperature 1200 K) at 0.7 K/ps, under 0.3 GPa, and another, PET-MAD, annealed them. VASP, in r²SCAN+rVV10 without spin, then relaxed each glass's atoms and volume at 0 K. The melts were cooled under a load, which was chosen to bring six trial glasses near their measured densities. So fast a quench leaves more disorder than a real glass has, and the composition may really crystallise or unmix.", "cell": "Number 5 of 6. One cell's values scatter about the glass's.", "atoms_in_the_cell": {"As": 14, "Ge": 24, "Sb": 16, "Se": 43}, "structure": {"method": "A learned potential's quench, last relaxed in r²SCAN+rVV10 by our DFT code.", "cubic_cell_side_angstrom": 14.011, "positions_angstrom": {"As": [[11.7, 9.29, 2.15], [4.87, 7.42, 3.48], [5.15, 6.05, 0.55], [10.84, 12.89, 5.38], [2.08, 4.88, 6.67], [0.78, 4.05, 2.49], [1.55, 7.54, 4.35], [10.55, 10.47, 5.01], [4.44, 7.68, 12.87], [2.62, 7.29, 6.55], [0.38, 1.82, 3.41], [12.76, 10.58, 3.96], [9.13, 13.57, 3.73], [8.86, 8.07, 6.75]], "Ge": [[13.1, 1.52, 10.53], [10.27, 2.56, 5.54], [2.89, 9.73, 8.18], [1.51, 6.94, 10.14], [1.19, 12.62, 10.4], [4.3, 4.13, 5.57], [6.87, 1.65, 6.67], [2.19, 6.66, 12.59], [5.3, 6.66, 10.83], [10.51, 0.49, 1.88], [13.34, 8.86, 0.31], [4.82, 4.19, 12.98], [12.25, 4.34, 1.61], [13.1, 12.9, 13.56], [9.7, 2.5, 0.39], [5.03, 7.46, 5.9], [13.95, 9.0, 5.37], [7.61, 6.44, 0.68], [6.8, 12.35, 1.45], [6.76, 0.97, 12.38], [6.36, 9.19, 2.92], [2.98, 9.04, 2.87], [9.47, 13.34, 7.46], [10.32, 7.77, 12.17]], "Sb": [[13.87, 5.28, 8.8], [6.71, 2.16, 2.35], [6.54, 9.45, 6.99], [5.17, 12.06, 10.62], [10.95, 9.6, 7.55], [9.35, 6.59, 4.06], [0.11, 5.2, 4.83], [4.14, 3.53, 2.86], [2.52, 0.68, 11.59], [2.87, 13.64, 1.48], [9.49, 1.14, 9.5], [3.17, 11.25, 4.58], [11.26, 11.1, 10.73], [0.78, 0.94, 13.85], [8.48, 6.49, 8.86], [1.32, 1.35, 7.53]], "Se": [[5.93, 0.51, 10.21], [11.3, 13.4, 11.97], [4.56, 2.0, 6.72], [6.05, 4.39, 10.97], [11.45, 2.78, 9.18], [3.62, 6.25, 9.22], [1.27, 10.79, 6.42], [12.26, 12.78, 1.74], [13.63, 2.33, 5.79], [8.28, 8.56, 1.56], [2.87, 1.33, 3.65], [11.79, 7.13, 3.18], [7.11, 13.33, 6.85], [10.5, 4.99, 5.81], [5.79, 13.82, 3.02], [14.0, 10.74, 12.91], [7.81, 2.76, 4.76], [1.16, 9.28, 9.87], [11.45, 2.38, 3.23], [11.93, 2.94, 13.55], [8.02, 2.92, 8.3], [8.97, 11.71, 2.2], [5.18, 10.58, 1.32], [3.21, 12.32, 8.82], [9.77, 10.03, 12.59], [1.13, 3.03, 9.59], [13.62, 13.72, 8.65], [6.88, 8.23, 9.99], [10.79, 7.23, 9.9], [8.61, 4.81, 2.1], [6.19, 5.45, 6.43], [12.73, 7.72, 6.93], [7.4, 12.83, 13.18], [8.63, 6.16, 12.56], [5.04, 1.93, 13.81], [12.39, 7.07, 13.05], [9.09, 11.58, 9.22], [3.52, 12.43, 12.56], [6.89, 10.66, 4.71], [1.34, 12.15, 2.89], [8.6, 2.41, 12.17], [1.25, 7.42, 0.68], [2.44, 4.27, 12.85]]}}, "density": {"method": "The volume that VASP's r²SCAN+rVV10 gave after the learned potential's quench.", "known_error": "It was about 4% under the measured density in 32 chalcogenide glasses and films.", "g_per_cm3": 4.91}, "thermal_conductivity": {"method": "Calculated by the harmonic theory of Allen and Feldman, in r²SCAN+rVV10 without spin, by our plane-wave PAW DFT code. That relaxed the cell's atoms again at its volume, to 0.003 eV/Å, and found its force constants by perturbation theory, at 300 eV and Γ. They were interpolated to 4×4×4 wavevectors, with the long-ranged forces of the Born charges. A mode's diffusivity sums its couplings to the others by the heat flux, and we gave that sum's delta function a Gaussian's standard deviation of 0.4 meV, which is four spacings of the lower half of the modes. The modes have Bose–Einstein statistics, and the structure is frozen at every temperature. Anharmonicity, the long free paths of sound waves, any electrons' heat and a film's interfaces are left out.", "known_error": "It usually reads low, and it failed its check on changes. For about 35 chalcogenide glasses and films at room temperature, it gave a median of about 0.75 of the measured value, and 0.6 to 1.15 for eight in ten. Most bulk selenides read about 0.7, as did Ge₂Sb₂Te₅, the best-measured film, while one laboratory's films and two Te-rich glasses mostly read high. It followed the changes among bulk Ge–Ga–Se glasses, but among like tellurides it did worse than assuming none. Other temperatures are unchecked, and many such glasses soften or crystallise below 600 K.", "at_300_k_w_per_m_k": 0.179, "along_x_y_and_z_at_300_k_w_per_m_k": [0.174, 0.165, 0.197], "by_temperature_w_per_m_k": {"100 K": 0.161, "150 K": 0.171, "200 K": 0.175, "250 K": 0.177, "300 K": 0.179, "400 K": 0.18, "500 K": 0.18, "600 K": 0.181}}, "dielectric_response": {"method": "Perturbation theory in r²SCAN+rVV10 by our DFT code, on one shifted k-point, with the ions' part from the harmonic modes at Γ. One soft mode can dominate that part in a cell.", "known_error": "These weren't checked against measurements, and defect levels in a quenched cell's gap can inflate them. In 99 chalcogenide cells the electronic constant was a median 6% above that of a method in VASP, and the static one 9%. In this cell, the program warned that the k-points may be too few for this response.", "electronic_dielectric_constant": 13.2, "static_dielectric_constant": 24.1, "mean_born_charges_e": {"As": -0.05, "Ge": 2.15, "Sb": 1.86, "Se": -1.88}}, "run_times": ["r²SCAN+rVV10 relaxation, perturbation theory with a field and Allen–Feldman sums in our DFT code (97 atoms): 1,080 s on 16 vCPUs (AMD EPYC)."]}